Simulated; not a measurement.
{"formula": "Ba3CaTc2O9", "space_group": "P-3m1", "property": "electric field gradients and quadrupole couplings", "method": {"name": "r²SCAN", "program": "dft", "known_error": "In our tests on 74 crystals, none a known magnet or with a U, 83 quadrupole couplings lay typically 10% from the measured ones, but small ones can be far off, and in four salts with nearly degenerate d orbitals Fe's Mössbauer splittings were mostly 1.6 to 3 times too large."}, "notes": ["The gradients are for atoms at rest. Vzz is the tensor's principal value of largest size. A coupling is the size of eQVzz/h, for the isotope's tabulated quadrupole moment Q (Stone, IAEA, INDC(NDS)-0833, 2021). A site's number counts its element's sites in the structure's order.", "The remaining notes are on the crystal's structure and ground state.", "r²SCAN can choose the wrong magnetic order, or give one to a crystal that really has none."], "caution": "The crystal's structure or ground state is in some doubt; see the notes after the results.", "structure": {"cell": {"a": 5.822, "c": 7.176}, "sites": [["Ba", "1a", 0, 0, 0], ["Ba", "2d", "1/3", "2/3", 0.3337], ["Ca", "1b", 0, 0, 0.5], ["Tc", "2d", "1/3", "2/3", 0.8399], ["O", "3e", 0.5, 0, 0], ["O", "6i", 0.1791, 0.8209, 0.688]], "relaxed_in": "r²SCAN", "starting_structure": "a calculated one from the Alexandria database"}, "values": {"sites": {"Ba1": {"Vzz_1e21_V_per_m2": -2.34, "asymmetry": 0.62, "isotope": "137Ba", "quadrupole_coupling_size_MHz": 13.3, "highest_NQR_line_MHz": 7.08}, "Ba2": {"Vzz_1e21_V_per_m2": -3.0, "asymmetry": 0.33, "isotope": "137Ba", "quadrupole_coupling_size_MHz": 17.1, "highest_NQR_line_MHz": 8.72}, "Ca": {"Vzz_1e21_V_per_m2": -1.04, "asymmetry": 0.54, "isotope": "43Ca", "quadrupole_coupling_size_MHz": 1.02, "highest_NQR_line_MHz": 0.213}, "Tc": {"Vzz_1e21_V_per_m2": 4.52, "asymmetry": 0.17, "isotope": "99Tc", "quadrupole_coupling_size_MHz": 14.1, "highest_NQR_line_MHz": 2.35}, "O1": {"Vzz_1e21_V_per_m2": 5.93, "asymmetry": 0.45, "isotope": "17O", "quadrupole_coupling_size_MHz": 3.67, "highest_NQR_line_MHz": 1.06}, "O2": {"Vzz_1e21_V_per_m2": 4.38, "asymmetry": 0.66, "Vzz_axis": "towards a neighbouring Tc", "isotope": "17O", "quadrupole_coupling_size_MHz": 2.71, "highest_NQR_line_MHz": 0.759}}}, "ground_state": {"method": "r²SCAN", "program": "dft", "energy_above_hull_meV_per_atom": 0, "magnetic_order": "antiferromagnetic", "kind_of_order_is_decided_in_this_method": false}, "notes_on_the_results": {"notes": ["By Löwdin's projections, O1's p orbital along the axis of Vzz holds 1.57 electrons, and the two across it 1.70 each on average; O2's p orbital along the axis of Vzz holds 1.55 electrons, and the two across it 1.69 each on average. These counts move charge from anions to cations, so they compare only between sites with like neighbours, and to about 0.03 electron. In our tests an imbalance of under 0.2 electron followed the gradient poorly.", "The gradients are those of the magnetic state, whose order, uneven filling of the orbitals or slight distortion can give a site a gradient or an asymmetry that the structure's symmetry forbids. Where it makes a site's atoms differ, the largest is given. Vzz runs from +2.45 to +5.93 at O1 and from +2.44 to +4.38 at O2. An NQR line leaves out the hyperfine field of that order, which would split it.", "The remaining notes are on the crystal's structure and ground state.", "The magnetic order is in doubt, since the runs that ranked the orders may have filled the orbitals differently.", "In its magnetic order, a distortion strains the crystal by up to 1.5% and shifts atoms by up to 0.02 Å, which is averaged out in the structure that is given.", "Without a U, the gap in r²SCAN of a compound with moments on an open d shell can be several times too narrow."]}, "run_times": {"this_property": ["r²SCAN single point with electric field gradients (30 atoms, 288 k-points, spin-polarised): 2.0 min on 16 vCPUs (Intel Xeon).", "r²SCAN single point (30 atoms, 288 k-points, spin-polarised): 2.5 min on 16 vCPUs (Intel Xeon).", "Together these used 71 vCPU-minutes."]}}